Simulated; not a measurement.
{"film": "amorphous Ga–Zn oxide (Ga:Zn = 1:1)", "defect": "an oxygen vacancy", "method": "Plane-wave PAW DFT in VASP 6.6.1, with the potentials In_d, Ga_d_GW, Zn, O and H, at 450 eV, in a periodic amorphous cell of about 72 metal atoms, made self-consistent at the one k-point (¼, ¼, ¼). Each run begins with a rough one in PBEsol, which in a charged cell gives a BRMIX warning, as it starts from neutral atoms. Every run is a single point at a structure that r²SCAN relaxed in our DFT code, in a cell that a learned potential had quenched. A defect's structure is a minimum from a search about one site. It needn't be the lowest there, nor its charge the stable one. The cell has one defect for about 100 O, and a uniform background cancels any charge. Its O are matched to the perfect film's by the least movement, which also names any vacant site, and a distance from the defect is from the nearest of that site and its H. The O K edge is the absorption of X-rays by one O's 1s electron, in the dipole approximation, as the mean of three polarisations. The cell is made self-consistent, without spin, with a whole 1s electron or half of one taken from that O and from the cell, in the meta-GGA r²SCAN or LAK. With that density held, the empty levels are found at four special k-points. A line's energy is its level, plus the cost in total energy of the whole hole in the same functional, plus one constant for each method, which puts crystalline ZnO's highest peak at 537.6 eV, the median of seven published spectra, which span 1.1 eV. Lines are Gaussians, 1 eV wide at half height, and there are no vibrations or excitations of a second electron. Everything is for 528 to 548 eV. The edge is where the cross-section first reaches 0.25 Mb, the mean energy is weighted by it, and a peak is a maximum that stands out by 3% of the highest. An initial-state shift is the depth of r²SCAN's 1s level with no hole, less the mean in the perfect cell. For that, the levels of the half of the atoms that lie furthest from the defect are aligned with the perfect cell's. The O is the hydroxyl's, or at a vacancy the one within 4 Å whose level the vacancy changes most, up or down. It's compared with the O at the same site of the perfect film. A film's spectrum would be the mean over all its O. In, Ga and Zn count as bonded to O within 2.65, 2.35 and 2.5 Å, and to H within 2.45, 2.2 and 2.25, and H to O within 1.3.", "film's_making": "The film is modelled by 8 cubic, periodic and stoichiometric cells of 162 atoms, with no surface and no hydrogen of their own. A learned potential cooled each from a melt, at 10 K/ps from 1,900 to 700 K, at no pressure. r²SCAN relaxed the cells to zero pressure, though a cube keeps a shear stress of about 1 GPa, and aged them: it put a vacancy (neutral, and +2) or a proton at each O, or a hydride beside each metal atom, relaxed, undid that and relaxed again, and kept any form that was over 0.04 eV lower with no O–O or metal–metal bond. A wider search can still find lower ones. A sputtered or ALD film isn't made so, and its structure may differ.", "known_errors": "At three sites in r²SCAN with a whole hole, a 3×3×3 mesh in place of the four k-points changed the cross-section by 1% on average, and moved the edge and peaks by at most 0.1 eV, though a faint peak can come or go. No larger cell was tried, and no second code has repeated a spectrum.", "lab_check": "Six measured peaks of crystalline β-Ga₂O₃, In₂O₃ and Mg(OH)₂ were compared with our nearest ones. On the scale that we had fixed beforehand, from the highest peaks of ZnO and MgO, r²SCAN's with a whole hole were 1.0 eV off on average, or 30% of the peaks' spacing, which misses our bar of 15%. That matched different peaks of MgO, so after seeing the spectra we set the scale here on ZnO alone. On it the miss is 0.5 eV (15%) with a whole hole in either functional, which is no fresh test. Half a hole does as well on the oxides, but gives no separate first peak in the hydroxide. The heights weren't checked, and we found no measured spectrum of a film like these or of a defect.", "series": "O K edges: oxygen vacancies in amorphous Ga–Zn oxide (Ga:Zn = 1:1)", "cell": {"name": "cell 6, site 135", "atoms_with_no_defect": "Ga36 Zn36 O90", "side_Å": 12.66, "film's_density_g/cm³": 5.17}, "charge": "0", "metals_about_the_vacant_site_in_the_perfect_film": "GaZn3", "atoms_within_4_Å_of_the_defect_or_described_below,_by_their_numbers_in_this_cell,_xyz_in_Å": "the vacant site: 0.00 0.00 0.00; Zn 46: -1.18 0.80 -0.58; Zn 38: 0.11 -1.50 0.59; Zn 68: 1.00 -0.29 -1.56; Ga 24: 0.49 0.95 1.59; O 116: -0.11 -0.72 2.43; O 144: -0.68 0.36 -2.50; O 118: 1.38 2.24 0.47; O 72: 2.08 -2.18 0.85; O 113: -0.80 2.07 2.27; O 91: -0.94 2.76 -1.37; O 97: -0.71 -3.24 0.39; O 134: 2.68 0.49 -1.93; O 95: 1.55 -2.23 -1.96; O 127: -2.94 1.64 -0.16; O 148: 2.13 0.87 2.55; O 83: -3.31 -1.25 0.37; O 122: -1.88 -2.32 -2.23; Zn 52: 0.59 3.65 -0.60; Ga 11: -0.61 2.11 -3.08; Zn 43: -2.62 2.35 1.62; Zn 69: 3.34 -0.89 1.95; Ga 0: 3.12 2.19 1.14", "O": "atom 91", "is": "the most changed O within 4 Å", "neighbours_(and_how_many_O_each_metal_has)": "Ga at 1.85 Å (4 O), Zn at 1.93 Å (4 O), Zn at 2.09 Å (3 O), Zn at 2.13 Å (3 O)", "from_the_defect_Å": 3.22, "in_the_perfect_film": "Ga at 1.84 Å (4 O), Zn at 1.92 Å (4 O), Zn at 2.01 Å (4 O)", "moved_from_there_Å": 0.14, "initial-state_shift_in_r²SCAN_eV": -0.31, "of_which_the_change_from_the_perfect_film_eV": 0.39, "absorption_in_the_perfect_film": {"cross-section_in_Mb_at_every_0.5_eV_from_528_eV": {"r²SCAN, whole hole": "0.00 0.00 0.00 0.00 0.00 0.01 0.03 0.09 0.22 0.42 0.66 0.84 0.89 0.81 0.74 0.76 0.83 0.91 1.05 1.12 0.98 0.81 0.66 0.56 0.51 0.48 0.45 0.42 0.43 0.44 0.40 0.36 0.34 0.32 0.30 0.30 0.32 0.31 0.31 0.33 0.37", "r²SCAN, half a hole": "0.00 0.00 0.00 0.00 0.01 0.02 0.06 0.13 0.24 0.40 0.56 0.71 0.80 0.77 0.73 0.75 0.82 0.92 1.16 1.33 1.29 1.09 0.91 0.79 0.72 0.65 0.58 0.57 0.59 0.55 0.50 0.46 0.42 0.38 0.37 0.37 0.37 0.35 0.36 0.40 0.42", "LAK, whole hole": "0.00 0.00 0.00 0.00 0.00 0.01 0.04 0.11 0.25 0.46 0.67 0.81 0.81 0.72 0.71 0.75 0.82 0.92 1.05 1.06 0.89 0.75 0.64 0.56 0.51 0.47 0.43 0.40 0.41 0.42 0.38 0.34 0.34 0.32 0.31 0.31 0.31 0.31 0.31 0.33 0.37"}, "peaks_in_eV_(and_Mb)": {"r²SCAN, whole hole": "533.9 (0.89), 537.4 (1.13)", "r²SCAN, half a hole": "534.1 (0.80), 537.6 (1.34)", "LAK, whole hole": "533.7 (0.83), 537.3 (1.08)"}, "edge_eV": {"r²SCAN, whole hole": 532.08, "r²SCAN, half a hole": 532.02, "LAK, whole hole": 531.99}, "mean_energy_eV": {"r²SCAN, whole hole": 538.51, "r²SCAN, half a hole": 538.89, "LAK, whole hole": 538.5}}, "absorption_with_the_defect": {"cross-section_in_Mb_at_every_0.5_eV_from_528_eV": {"r²SCAN, whole hole": "0.00 0.00 0.00 0.00 0.00 0.00 0.02 0.09 0.22 0.35 0.49 0.72 0.89 0.85 0.72 0.71 0.79 0.85 0.87 0.99 1.13 1.10 0.87 0.62 0.50 0.47 0.46 0.45 0.47 0.53 0.53 0.46 0.38 0.33 0.32 0.34 0.35 0.35 0.36 0.37 0.36", "r²SCAN, half a hole": "0.00 0.00 0.00 0.00 0.00 0.02 0.07 0.16 0.24 0.32 0.48 0.67 0.77 0.75 0.69 0.70 0.79 0.85 0.91 1.13 1.35 1.35 1.11 0.86 0.71 0.64 0.59 0.58 0.63 0.70 0.68 0.57 0.46 0.41 0.41 0.42 0.41 0.42 0.43 0.42 0.43", "LAK, whole hole": "0.00 0.00 0.00 0.00 0.00 0.00 0.03 0.11 0.24 0.37 0.52 0.73 0.84 0.75 0.67 0.71 0.77 0.83 0.87 0.97 1.07 1.03 0.81 0.59 0.49 0.46 0.44 0.43 0.45 0.51 0.51 0.43 0.37 0.33 0.32 0.35 0.35 0.35 0.36 0.36 0.36"}, "peaks_in_eV_(and_Mb)": {"r²SCAN, whole hole": "534.1 (0.91), 538.2 (1.15), 542.8 (0.54)", "r²SCAN, half a hole": "534.1 (0.78), 538.2 (1.39), 542.6 (0.71)", "LAK, whole hole": "534.0 (0.84), 538.1 (1.08), 542.7 (0.52)"}, "edge_eV": {"r²SCAN, whole hole": 532.12, "r²SCAN, half a hole": 532.07, "LAK, whole hole": 532.04}, "mean_energy_eV": {"r²SCAN, whole hole": 538.85, "r²SCAN, half a hole": 539.21, "LAK, whole hole": 538.84}}, "change_from_the_perfect_film_eV": {"edge": {"r²SCAN, whole hole": 0.04, "r²SCAN, half a hole": 0.05, "LAK, whole hole": 0.04}, "mean energy": {"r²SCAN, whole hole": 0.34, "r²SCAN, half a hole": 0.31, "LAK, whole hole": 0.34}}, "run_times": ["r²SCAN ground state, with core levels and field gradients, in VASP, 2 runs (161 to 162 atoms): 529 to 546 s each on 16 vCPUs (AMD EPYC).", "r²SCAN single point with a core hole, and its absorption at that density, in VASP, 2 runs (161 to 162 atoms): 2,369 to 2,544 s each on 16 vCPUs (AMD EPYC, Intel Xeon).", "r²SCAN single point with half a core hole, and its absorption at that density, in VASP, 2 runs (161 to 162 atoms): 1,718 to 1,920 s each on 16 vCPUs (AMD EPYC, Intel Xeon).", "LAK single point with a core hole, and its absorption at that density, in VASP, 2 runs (161 to 162 atoms): 1,268 to 1,867 s each on 16 vCPUs (AMD EPYC, Intel Xeon).", "LAK ground state, with core levels and field gradients, in VASP, 2 runs (161 to 162 atoms): 487 to 500 s each on 16 vCPUs (AMD EPYC, Intel Xeon)."]}